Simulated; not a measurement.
{"formula": "Ba2SrCaSe4", "space_group": "P2/m", "property": "refractive index and optical absorption", "method": {"name": "r²SCAN+rVV10 by independent particles, moved to HSE06's gap, without excitons, local fields, phonons or spin–orbit coupling", "program": "dft", "known_error": "In our tests on 54 crystals with direct gaps over 1.2 eV, it missed the refractive index measured below the gap by 3% on average, while Abbe numbers were about a quarter too high, and absorption near the edge was often only half the measured."}, "notes": ["The onsets share the error of HSE06's gap. In our tests on 150 semiconductors to which it gave 1 to 4 eV, HSE06 missed the measured gap by 0.3 eV on average, and was up to about 1 eV too narrow in ionic ones.", "The remaining notes are on the crystal's structure and ground state.", "The gap in r²SCAN+rVV10 is typically 20 to 30% too narrow, by our tests."], "caution": "Some of these results are doubtful; see the notes after them.", "values": {"refractive_index_at_long_wavelengths": 2.21, "electronic_permittivity": 4.9, "refractive_index_at_589_nm": 2.34, "refractive_index_at_589_nm_by_polarisation": {"along b": 2.33, "along a": 2.33, "perpendicular to the ab plane": 2.35}, "birefringence_at_long_wavelengths": 0.008, "birefringence_at_589_nm": 0.014, "abbe_number": 12, "onset_of_direct_absorption_at_1_per_μm_eV": 3.22, "onset_above_band_gap_eV": 0.46, "onset_of_direct_absorption_at_10_per_μm_eV": 3.44, "direct_absorption_at_589_nm_per_μm": 0, "efficiency_of_an_ideal_solar_cell_0.5_μm_thick_by_direct_absorption_percent": 2.5}, "structure": {"cell": {"a": 7.763, "b": 4.484, "c": 7.786, "beta": 109.41}, "sites": [["Ba", "1a", 0, 0, 0], ["Ba", "1e", 0.5, 0.5, 0], ["Sr", "1f", 0, 0.5, 0.5], ["Ca", "1g", 0.5, 0, 0.5], ["Se", "2m", 0.2496, 0, 0.7316], ["Se", "2n", 0.2628, 0.5, 0.2718]], "relaxed_in": "r²SCAN+rVV10", "starting_structure": "a calculated one from the Alexandria database"}, "ground_state": {"method": "r²SCAN+rVV10", "program": "dft", "energy_above_hull_meV_per_atom": 31, "magnetic_order": "none"}, "notes_on_the_results": {"notes": ["Every transition is moved up by 0.49 eV, which makes the least direct gap 2.78 eV, as in HSE06. The band gap in HSE06 is 2.76 eV, and without phonons nothing is absorbed between the two.", "The transition across r²SCAN+rVV10's least direct gap, at Γ, is forbidden or nearly so: its Kane energy 2|p|²/m is under 0.01 eV. The first transition at that point whose mean Kane energy is 1 eV or more lies 0.47 eV higher.", "Direct absorption that is under 1 per μm, but can still matter in a thick piece, begins at the least direct gap of 2.78 eV.", "The polarisations' onsets lie close together: their spread, from where one reaches 1 per μm to where all do, is 0.08 eV.", "Up to 10 eV, the mean ε₂, smoothed by 0.1 eV, has a peak of 7.8 at 6.7 eV.", "Sunlight (AM1.5G) offers 3.4 mA/cm² above the band gap of 2.76 eV, of which a film 500 nm thick on a mirror, with no reflection at its front, absorbs 1.1. With only the radiative loss of a perfect absorber with that gap, a film's efficiency would be 2.5%.", "Spin–orbit coupling, which is left out, narrows the least direct gap by 0.13 eV, and may move the onsets by as much. The Abbe number would be lower, with the edge so near to blue light."]}, "run_times": {"this_property": ["HSE06 single point with band energies (8 atoms, 45 k-points, bands at 4 k-points): 24 s on 16 vCPUs (AMD EPYC).", "r²SCAN+rVV10 single point with independent-particle optics, 2 runs (8 atoms, 80 k-points): 27 s (1 k-point for the optics, 37 empty bands) and 8.4 min (65 empty bands, k·p interpolation between the k-points) on 4 vCPUs (AMD EPYC).", "Together these used 42 vCPU-minutes."]}}